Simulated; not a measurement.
{"material": "amorphous SiO₂/largely crystalline HfO₂ with an oxide layer of 75% Ti and 25% Eu", "family": "dipole layers between amorphous silica and largely crystalline hafnia", "design": {"dopant": "Eu", "codopant": "Ti", "share": 75}, "added_cations_1e14_per_cm2": {"Eu": 1.81, "Ti": 5.44}, "method": "Learned potentials made this structure. NEP89 quenched the two films, and PET-MAD relaxed them, and then, with every mass set to 25 u, melted the middle of the stack at 5000 K, held it at 3200 K for 4.5 ps, cooled it to 1400 K in 9 ps and then to 100 K, and relaxed it. r²SCAN in VASP at 420 eV (PAW, Γ point, dipole correction) then relaxed it for up to 12 steps, towards 0.12 eV/Å. Atoms tagged 0 stayed where the potentials put them, and those tagged 2 moved as one body. A threshold shift is the vacuum step of a blank, which is the same stack with a layer of HfO₂, less this stack's. The learned potential is poor for open 4f shells, so it melted Y in place of Eu, and only the DFT relaxation tells the two apart. There Eu is trivalent, with its 4f electrons held in the core, so their levels are left out of the gap. Our DFT code has no PAW file of Eu, Gd or Yb with 4f in the core, so VASP calculated these cells. The undoped ones are our DFT code's.", "check_against_measurements": "This method missed its check: for six elements, differences between mean shifts were 0.32 V off, where 0.25 was allowed and predicting no change gives 0.44. That supports a large change's direction, and not its size. The other quantities are unchecked. No measured shift was compared for Eu. Measured with Ti alone, in other stacks: about +0.25 V for 1 nm of its oxide (Maeng et al., Applied Physics Letters 96, 082905, 2010).", "limits": "There is no silicon channel, gate metal or fixed charge, and the layer was put at the interface by hand. The potentials have no explicit long-range electrostatics. PET-MAD's energies favour large dipoles more than r²SCAN's do, so it probably exaggerates differences between layers. The slab's free faces can set its gap. The melt's height is fixed by an assumed volume for each oxide, which the added thickness mostly repeats.", "note": "This is one small glass. Its step scatters from glass to glass by 0.6 to 1.2 V, depending on the layer, so only the mean of many is a prediction. A state's shares are of its weight inside VASP's PAW spheres, and another division would give other shares.", "zero_of_the_shifts": "The blank only adds HfO₂ to HfO₂, which should shift nothing, yet its vacuum step lies 0.26 ± 0.05 V from that of the stack with no layer, for an unknown cause. So the zero of these shifts is unsure by about that much, and those from the blank were mostly more negative than the measured ones. This layer's mean shift is negative from the blank and positive from the stack with no layer, so the calculation doesn't show which way it moves a threshold.", "threshold_shift_of_all_cells_V": {"mean": -0.197, "standard_error": 0.057, "cells": 125, "mean_from_the_stack_with_no_layer": 0.061}, "r2SCAN": {"vacuum_step_hafnia_less_silica_eV": -1.553, "slab_gap_eV": 2.978, "highest_filled_state_shares": {"Si": 0.0, "O": 0.91, "Hf": 0.07, "Ti": 0.02, "Eu": 0.01}, "lowest_empty_state_shares": {"Si": 0.0, "O": 0.1, "Hf": 0.02, "Ti": 0.83, "Eu": 0.04}, "threshold_shift_V": 0.013, "largest_force_left_eV_per_angstrom": 0.163, "dopants": {"Eu": {"effective_coordination_number": 4.94, "oxygen_bond_angstrom": 2.283, "share_of_its_oxygens_on_Si": 0.4, "share_of_its_oxygens_on_Hf": 0.7}, "Ti": {"effective_coordination_number": 4.38, "oxygen_bond_angstrom": 1.875, "share_of_its_oxygens_on_Si": 0.27, "share_of_its_oxygens_on_Hf": 0.59}}, "Si_O_Si_bridges": 41, "oxygens_on_one_Si": 14, "O_O_bonds": 0}, "structure_from_the_learned_potentials": {"cell_angstrom": [10.5, 10.5, 30.0], "elements": "Si O Si O O O O Si Si Si O Si Si O O O O O Si O O O Si Si O O Si O O Si Si O Si O O O O O Si O O Si O O O O O Si Si O O O O Si Si O O O O O O Si Si O O O O Si O Si O O O Hf Hf O Hf Hf O Hf Hf O O O O O O O O O Hf Hf Hf O O O O O O O Hf Hf Hf Hf O O O O Hf O O O Hf O O Hf O O O O O Hf O O O O O Hf O O O O Hf O Hf Hf Hf Hf O O O O O Hf O O O O O Ti Ti Eu Ti O O O O Ti O O Ti O O O O Eu Ti", "tags": "11111001000011011001110101010110000100111000010100101100000111001011101122211121121121111122211112121112121211111212221211212212111211111211122111111111111111111111111", "positions_angstrom": [[7.538, 6.748, 10.264], [0.823, 8.77, 16.07], [4.896, 8.022, 11.178], [9.567, 6.704, 13.16], [7.169, 0.283, 10.173], [4.228, 0.771, 6.378], [3.615, 0.023, 8.732], [0.313, 5.276, 10.081], [8.544, 1.323, 6.494], [1.654, 8.799, 6.998], [7.317, 7.693, 6.475], [6.32, 3.353, 6.53], [9.967, 7.89, 16.383], [5.245, 3.813, 12.507], [10.498, 6.438, 8.919], [7.374, 5.482, 11.276], [9.582, 4.359, 10.643], [3.289, 8.769, 6.829], [4.272, 9.977, 7.347], [6.419, 7.755, 10.764], [0.12, 1.098, 12.579], [8.943, 7.451, 10.674], [1.027, 1.058, 6.209], [5.838, 3.322, 9.436], [3.034, 5.487, 8.395], [4.629, 2.608, 10.227], [7.544, 6.204, 7.118], [0.276, 8.922, 11.923], [8.376, 9.32, 8.358], [4.662, 7.376, 14.206], [8.108, 4.054, 11.208], [3.107, 3.1, 7.504], [0.102, 6.146, 7.339], [7.594, 2.522, 5.945], [7.888, 10.376, 6.078], [7.258, 3.151, 10.194], [9.104, 5.886, 6.81], [1.35, 9.315, 8.54], [3.999, 3.434, 11.497], [9.728, 0.155, 10.278], [0.757, 6.292, 11.276], [2.081, 4.222, 8.039], [1.308, 1.248, 7.815], [0.946, 4.78, 7.032], [2.177, 1.953, 5.431], [4.535, 5.887, 14.825], [8.712, 1.345, 8.138], [6.362, 10.4, 11.533], [7.343, 9.203, 7.078], [6.665, 4.953, 6.537], [5.353, 8.124, 17.584], [1.139, 9.95, 5.951], [4.93, 9.635, 11.235], [3.97, 5.658, 9.69], [8.544, 0.18, 9.262], [5.803, 9.532, 7.47], [6.145, 2.661, 8.008], [0.892, 7.412, 6.69], [7.179, 6.339, 8.696], [8.016, 3.288, 12.676], [1.258, 4.079, 9.462], [0.358, 0.011, 11.404], [2.012, 0.276, 8.926], [4.918, 3.121, 5.693], [3.413, 4.872, 10.996], [10.025, 1.533, 5.849], [1.694, 0.428, 10.517], [10.139, 7.406, 11.794], [5.35, 4.872, 9.327], [3.613, 2.255, 6.204], [4.048, 7.242, 10.033], [7.296, 9.621, 12.616], [2.095, 9.683, 22.72], [9.101, 8.012, 23.85], [0.362, 5.575, 22.242], [3.907, 6.068, 20.195], [9.128, 2.624, 21.685], [5.833, 4.824, 16.06], [9.11, 4.585, 22.748], [4.072, 4.285, 18.989], [5.578, 7.513, 19.5], [7.351, 6.766, 23.978], [5.696, 3.254, 19.666], [7.346, 1.193, 21.382], [5.599, 1.619, 23.425], [7.197, 8.702, 19.654], [5.621, 0.418, 19.316], [6.857, 3.474, 17.31], [2.035, 4.226, 18.713], [9.41, 9.67, 20.008], [3.842, 0.284, 23.257], [7.343, 0.283, 23.269], [5.598, 8.02, 23.844], [7.438, 6.198, 20.222], [3.767, 3.672, 21.158], [1.737, 1.732, 19.73], [0.307, 0.264, 17.849], [3.853, 9.206, 24.56], [7.626, 1.161, 14.362], [9.101, 1.615, 23.441], [0.185, 3.395, 18.877], [2.497, 2.969, 16.812], [3.664, 0.392, 19.278], [3.861, 5.578, 22.241], [10.348, 0.866, 15.074], [2.1, 1.619, 23.423], [9.526, 7.718, 17.933], [2.09, 7.113, 22.044], [7.313, 4.404, 19.084], [3.843, 1.187, 21.377], [0.349, 3.698, 21.092], [4.049, 8.709, 19.937], [2.078, 2.601, 21.636], [5.612, 4.592, 22.737], [9.219, 4.676, 18.691], [0.34, 0.281, 23.268], [5.592, 7.112, 22.038], [3.851, 6.764, 23.981], [2.128, 4.14, 15.214], [0.347, 9.201, 24.569], [0.575, 2.728, 17.114], [7.568, 0.251, 19.435], [7.34, 9.204, 24.569], [3.313, 10.067, 17.433], [2.11, 4.589, 22.739], [0.352, 6.761, 23.987], [7.467, 3.73, 21.164], [7.366, 5.576, 22.24], [0.266, 1.146, 21.521], [5.839, 1.226, 12.34], [8.775, 8.563, 15.51], [5.6, 9.684, 22.708], [9.334, 5.296, 14.534], [0.365, 6.624, 20.31], [7.317, 9.547, 14.608], [9.091, 7.638, 19.866], [5.592, 2.716, 21.638], [2.097, 8.015, 23.849], [5.821, 5.602, 18.301], [7.504, 5.476, 15.201], [1.699, 9.554, 19.841], [9.104, 7.108, 22.042], [9.095, 9.679, 22.723], [2.27, 7.57, 19.851], [3.928, 4.57, 16.978], [2.363, 7.013, 18.02], [9.25, 1.972, 19.663], [8.699, 2.967, 15.585], [3.555, 8.17, 15.16], [9.309, 2.021, 14.108], [4.603, 9.255, 16.452], [2.423, 6.246, 16.059], [0.403, 0.281, 19.674], [7.822, 0.865, 17.534], [5.814, 3.0, 15.094], [2.406, 1.301, 15.603], [10.445, 6.365, 15.836], [7.261, 1.971, 16.248], [6.031, 8.064, 14.651], [4.407, 7.442, 12.617], [6.312, 2.631, 13.307], [3.781, 2.23, 18.256], [5.898, 10.443, 15.835], [2.937, 2.556, 12.23], [10.282, 3.638, 13.783], [1.678, 2.46, 13.803], [1.044, 0.113, 16.252]]}, "structure_after_r2SCAN": {"cell_angstrom": [10.5, 10.5, 30.0], "elements": "Si O Si O O O O Si Si Si O Si Si O O O O O Si O O O Si Si O O Si O O Si Si O Si O O O O O Si O O Si O O O O O Si Si O O O O Si Si O O O O O O Si Si O O O O Si O Si O O O Hf Hf O Hf Hf O Hf Hf O O O O O O O O O Hf Hf Hf O O O O O O O Hf Hf Hf Hf O O O O Hf O O O Hf O O Hf O O O O O Hf O O O O O Hf O O O O Hf O Hf Hf Hf Hf O O O O O Hf O O O O O Ti Ti Eu Ti O O O O Ti O O Ti O O O O Eu Ti", "tags": "11111001000011011001110101010110000100111000010100101100000111001011101122211121121121111122211112121112121211111212221211212212111211111211122111111111111111111111111", "positions_angstrom": [[7.61, 6.828, 10.234], [1.186, 9.011, 16.047], [5.006, 8.07, 11.166], [9.726, 6.786, 13.172], [7.179, 0.371, 10.161], [4.228, 0.771, 6.378], [3.615, 0.023, 8.732], [0.372, 5.32, 10.09], [8.544, 1.323, 6.494], [1.654, 8.799, 6.998], [7.317, 7.693, 6.475], [6.32, 3.353, 6.53], [10.316, 8.141, 16.343], [5.305, 3.828, 12.564], [10.498, 6.438, 8.919], [7.403, 5.59, 11.281], [9.644, 4.45, 10.697], [3.289, 8.769, 6.829], [4.272, 9.977, 7.347], [6.508, 7.894, 10.638], [0.02, 1.182, 12.491], [9.019, 7.506, 10.686], [1.027, 1.058, 6.209], [5.906, 3.356, 9.428], [3.034, 5.487, 8.395], [4.768, 2.594, 10.269], [7.544, 6.204, 7.118], [0.367, 8.989, 11.944], [8.376, 9.32, 8.358], [5.019, 7.524, 14.222], [8.155, 4.171, 11.203], [3.107, 3.1, 7.504], [0.102, 6.146, 7.339], [7.594, 2.522, 5.945], [7.888, 10.376, 6.078], [7.352, 3.275, 10.148], [9.104, 5.886, 6.81], [1.35, 9.315, 8.54], [4.093, 3.41, 11.513], [9.748, 0.095, 10.243], [0.864, 6.374, 11.237], [2.081, 4.222, 8.039], [1.308, 1.248, 7.815], [0.946, 4.78, 7.032], [2.177, 1.953, 5.431], [4.934, 6.058, 14.894], [8.712, 1.345, 8.138], [6.442, 10.459, 11.552], [7.343, 9.203, 7.078], [6.665, 4.953, 6.537], [5.841, 8.308, 17.59], [1.139, 9.95, 5.951], [5.005, 9.688, 11.283], [3.988, 5.661, 9.693], [8.544, 0.18, 9.262], [5.803, 9.532, 7.47], [6.145, 2.661, 8.008], [0.892, 7.412, 6.69], [7.179, 6.339, 8.696], [8.107, 3.378, 12.65], [1.277, 4.092, 9.472], [0.372, 0.053, 11.374], [2.012, 0.276, 8.926], [4.918, 3.121, 5.693], [3.47, 4.832, 10.995], [10.025, 1.533, 5.849], [1.7, 0.49, 10.506], [10.239, 7.471, 11.783], [5.359, 4.88, 9.298], [3.613, 2.255, 6.204], [4.102, 7.236, 10.095], [7.474, 9.719, 12.57], [2.572, 9.965, 22.698], [9.578, 8.294, 23.829], [0.839, 5.857, 22.22], [4.376, 6.333, 20.2], [9.595, 2.91, 21.689], [6.205, 5.016, 16.123], [9.588, 4.867, 22.726], [4.527, 4.543, 19.018], [6.07, 7.765, 19.491], [7.829, 7.048, 23.957], [6.155, 3.526, 19.685], [7.838, 1.471, 21.388], [6.076, 1.901, 23.403], [7.671, 8.97, 19.66], [6.127, 0.693, 19.402], [7.314, 3.692, 17.327], [2.477, 4.472, 18.722], [9.906, 9.913, 20.02], [4.319, 0.566, 23.236], [7.82, 0.565, 23.247], [6.076, 8.302, 23.822], [7.898, 6.456, 20.207], [4.243, 3.945, 21.169], [2.181, 2.029, 19.72], [0.707, 0.488, 17.867], [4.331, 9.488, 24.539], [7.933, 1.326, 14.339], [9.579, 1.897, 23.419], [0.617, 3.681, 18.906], [2.905, 3.191, 16.912], [4.184, 0.648, 19.301], [4.339, 5.86, 22.219], [10.745, 1.201, 14.979], [2.578, 1.901, 23.401], [9.914, 7.984, 17.908], [2.567, 7.395, 22.022], [7.772, 4.641, 19.078], [4.298, 1.471, 21.375], [0.819, 3.981, 21.099], [4.559, 8.963, 19.946], [2.549, 2.88, 21.626], [6.089, 4.874, 22.716], [9.663, 4.96, 18.678], [0.818, 0.563, 23.246], [6.069, 7.394, 22.016], [4.328, 7.046, 23.96], [2.481, 4.346, 15.294], [0.824, 9.483, 24.547], [0.966, 2.973, 17.159], [8.061, 0.505, 19.448], [7.818, 9.486, 24.547], [3.887, 10.3, 17.502], [2.588, 4.871, 22.717], [0.829, 7.043, 23.966], [7.933, 4.004, 21.172], [7.844, 5.858, 22.218], [0.736, 1.442, 21.52], [5.964, 1.256, 12.44], [9.135, 8.831, 15.473], [6.077, 9.966, 22.687], [9.63, 5.434, 14.603], [0.837, 6.904, 20.305], [7.648, 9.728, 14.549], [9.554, 7.904, 19.852], [6.07, 2.999, 21.635], [2.575, 8.297, 23.827], [6.261, 5.803, 18.306], [7.841, 5.707, 15.276], [2.226, 9.844, 19.844], [9.581, 7.39, 22.021], [9.572, 9.961, 22.701], [2.764, 7.87, 19.883], [4.33, 4.766, 17.02], [2.832, 7.288, 18.075], [9.692, 2.269, 19.673], [9.032, 3.22, 15.456], [3.93, 8.359, 15.159], [9.556, 2.211, 13.874], [5.038, 9.423, 16.45], [2.754, 6.509, 16.091], [0.899, 0.554, 19.677], [8.27, 1.087, 17.543], [6.152, 3.177, 15.168], [2.777, 1.496, 15.728], [10.763, 6.606, 15.802], [7.682, 2.191, 16.245], [6.384, 8.248, 14.621], [4.688, 7.48, 12.647], [6.451, 2.701, 13.362], [4.244, 2.477, 18.306], [6.318, 10.615, 15.826], [3.034, 2.495, 12.207], [10.516, 3.85, 13.614], [1.933, 2.697, 13.946], [1.329, 0.385, 16.204]]}, "run_times": ["melt and quench of 2 cells with the learned potential PET-MAD, 64 runs (167 atoms): 2,162 to 5,588 s each on 4 vCPUs (AMD EPYC, Intel Xeon).", "r²SCAN relaxation in VASP, 128 runs (167 atoms): 905 to 18,581 s each on 16 vCPUs (AMD EPYC, Intel Xeon).", "HSE06 single point in VASP, 4 runs (167 atoms): 1,545 to 2,309 s each on 16 vCPUs (AMD EPYC)."]}